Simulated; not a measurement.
{"formula": "Nb2Ni3B2", "space_group": "Cmmm", "property": "electric field gradients and quadrupole couplings", "method": {"name": "r²SCAN", "program": "our DFT code", "known_error": "In our tests on 74 crystals, 83 quadrupole couplings of various elements lay typically 10% from the measured ones, and within 25% four times in five, though small ones can be far off."}, "notes": ["The gradients are for atoms at rest. Vzz is the tensor's principal value of largest size. A coupling is the size of eQVzz/h, for the isotope's tabulated quadrupole moment Q (Stone, IAEA, INDC(NDS)-0833, 2021). A site's number counts its element's sites in the structure's order."], "caution": "Some of these results are doubtful; see the notes after them.", "values": {"sites": {"Nb": {"Vzz_1e21_V_per_m2": -2.84, "asymmetry": 0.62, "isotope": "93Nb", "quadrupole_coupling_size_MHz": 22.0, "highest_NQR_line_MHz": 3.55}, "Ni1": {"Vzz_1e21_V_per_m2": 8.24, "asymmetry": 0.19, "isotope": "61Ni", "quadrupole_coupling_size_MHz": 32.3, "highest_NQR_line_MHz": 16.2}, "Ni2": {"Vzz_1e21_V_per_m2": 3.33, "asymmetry": 0.2, "isotope": "61Ni", "quadrupole_coupling_size_MHz": 13.0, "highest_NQR_line_MHz": 6.56}, "B": {"Vzz_1e21_V_per_m2": 0.11, "asymmetry": 0.59, "Vzz_axis": "along b", "isotope": "11B", "quadrupole_coupling_size_MHz": 0.104, "highest_NQR_line_MHz": 0.055}}}, "structure": {"cell": {"a": 3.044, "b": 15.551, "c": 3.273}, "sites": [["Nb", "4i", 0, 0.1664, 0], ["Ni", "2a", 0, 0, 0], ["Ni", "4j", 0, 0.4239, 0.5], ["B", "4j", 0, 0.2797, 0.5]], "relaxed_in": "r²SCAN", "starting_structure": "a calculated one from the Alexandria database"}, "ground_state": {"method": "r²SCAN", "program": "our DFT code", "energy_above_hull_meV_per_atom": 104, "magnetic_order": "none"}, "notes_on_the_results": {"notes": ["By Löwdin's projections, B's p orbital along the axis of Vzz holds 0.93 electrons, and the two across it 0.88 each on average. These counts move charge from anions to cations, so they compare only between sites with like neighbours, and to about 0.03 electron. In our tests an imbalance of under 0.2 electron followed the gradient poorly.", "The gradient at Ni1 and Ni2 is less sure than the known error says. In our repeats of gradients over 0.3 × 10²¹ V/m² that passed our other checks, our DFT code's and VASP's sizes differed by over a quarter at 17 of 48 sites of Ni and 12 of 44 of Ir, against 4% of all others.", "At Nb, Ni1 and Ni2, a coarser mesh of k-points may change the gradient by up to a quarter, or by 0.04 × 10²¹ V/m² where it is small."]}, "run_times": {"this_property": ["Our DFT code, r²SCAN single point with electric field gradients, 2 runs (7 atoms): 15 s (5,120 k-points) and 19 s (2,340 k-points) on 16 vCPUs.", "Our DFT code, r²SCAN single point (7 atoms, 1,404 k-points): 37 s on 4 vCPUs (Intel Xeon).", "Together these used 12 vCPU-minutes."]}}